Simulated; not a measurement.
{"subject": "Diffusion of one Pd adatom on bare monoclinic ZrO₂(-111)", "series": ["Adatoms on bare monoclinic ZrO₂(-111), in which the adatom changes", "Pd adatoms on bare faces of compounds and semiconductors, in which the substrate changes"], "substrate": "The cell has Zr₃₆O₇₂ and one adatom, in 11.97 × 12.18 Å at 114°, and is 24.3 Å high. The slab was cut from the bulk crystal, with 3 trilayers, of which the lowest is held. Its back is bare. Its lattice constants are r²SCAN+rVV10's. The clean slab was relaxed in each semilocal method, also from one random shake, which found nothing lower by over 0.02 eV.", "method": {"r²SCAN+rVV10": "Plane-wave PAW in the DFT code, with a cutoff of 570 eV (the middle of a smooth one), 2 × 2 k-points centred on Γ, Gaussian smearing of 0.01 eV extrapolated to zero, and a dipole correction. Spin is collinear, with a free moment. Each site and saddle is converged to 0.03 eV/Å on DFT's own forces, and each saddle's DFT curvature along its path is negative or nearly zero, unless a doubt says otherwise. Forces had an SCF tolerance of 1e-6 eV an atom, which is looser than the default. Each energy had the default, and the program's search for lower electronic states.", "rev-vdW-DF2": "Converged in the same way in the same cell, with a cutoff of 510 eV. Its points began at r²SCAN+rVV10's, and it had no search of its own for other sites or paths.", "PBEsol": "Converged in the same way in the same cell, with a cutoff of 510 eV. Its points began at r²SCAN+rVV10's, and it had no search of its own for other sites or paths.", "HSE06+D3(BJ)": "Single points on r²SCAN+rVV10's structures, at 510 eV, with the search for lower electronic states. D3 has its published weights, under which its coefficients can jump along a path, so the barriers are HSE06's without it. Only each route's highest saddle was repeated.", "search": "The learned potential PET-MAD-S v1.6.0, corrected to this case's 57 r²SCAN+rVV10 points, proposed the structures. From 30 unlike places it found 7 sites and traced 13 paths between sites. Exchange with the surface's atoms isn't covered. Every energy here is DFT's, but which sites a saddle joins, and the stability of each point in other directions, rest on that corrected potential. One more round let routes stop at minima beneath the surface that lie above the lowest site, and gave no clearly lower route on the corrected potential.", "left_out": "The energies have no zero-point or thermal part, and no spin–orbit coupling. The cell is neutral, and the surface has no defects but those named."}, "known_errors": ["Against 87 measured barriers on flat faces, mostly of metals, r²SCAN+rVV10's median error is 26% (0.08 eV), more often too high than too low, which misses our mark of 20%. Between cases that share an adatom or a substrate and differ by over 0.1 eV, it has the right order in 169 of 186 pairs, with a mean error of 47% of the mean difference. The measurements have errors too, and those of different laboratories sometimes differ severalfold. Only 9 of them aren't on metals (Ge(001), Si(001), TiO2(110), graphene), and there the median error is 31% (0.09 eV), or 26% in PBEsol.", "Against 26 measured adsorption energies of metal atoms, nearly all on metals, r²SCAN+rVV10's median error is 26% (0.53 eV; always guessing the measured median gives 15%), and it binds too strongly in 21. That misses our mark of 10%.", "A harder search from other starts, begun on another potential, was made for 19 random cases of this sort (4 slower ones, on the less symmetric faces above all, had not ended, and may do worse). It changed 1 of 18 barriers by over 0.03 eV (+0.12 eV), and 3 more had a value in only one of the searches. Rearranged structures are only met by chance, and it met one over 0.1 eV below the usual search's lowest in 4 of those cases. In one its lowest site was 0.1 eV (3%) lower.", "Thicker or wider slabs of this sort weren't tried with an adatom."], "meanings": "An adsorption energy is from the clean slab and the free atom, and is negative where the atom binds. A barrier for hopping is the highest saddle on the lowest route that was found from the adatom's lowest site to a copy of it, less that site's energy. A structure counts as rearranged, and not as a site, if an atom of the slab has left its place, or if the adatom lies over 2 Å below where it would touch the slab from above (by covalent radii).", "energies_eV": {"barrier for hopping, in the easiest direction": {"r²SCAN+rVV10": 0.528, "rev-vdW-DF2": 0.517, "PBEsol": 0.596, "HSE06": 0.393}, "barrier for hopping, in any other direction": {"r²SCAN+rVV10": 0.645, "rev-vdW-DF2": 0.557, "PBEsol": 0.676, "HSE06": 0.397}, "adsorption energy": {"r²SCAN+rVV10": -2.385, "rev-vdW-DF2": -2.074, "PBEsol": -2.344, "HSE06+D3(BJ)": -1.916}}, "agreement_between_methods": ["The barrier for hopping spans 0.203 eV among these 4 methods, or 40% of their mean size.", "The adsorption energy spans 0.469 eV among these 4 methods, or 22% of their mean size.", "They agree on the sign of each energy that more than one of them gives."], "rates_per_second": {"about": "At 25, 100, 250 and 400 °C, for crossing one copy of that saddle from the site that its barrier counts from, by transition-state theory with no tunnelling or recrossing. Every method takes r²SCAN+rVV10's prefactors, which treat the adatom alone, on a held slab, as a quantum harmonic oscillator. The prefactors haven't been checked against measurements, and an error of 0.1 eV in a barrier changes a rate 49-fold at 25 °C and 5.6-fold at 400 °C.", "hopping, in the easiest direction": {"prefactor": "3.6e12, 3.6e12, 3.6e12, 3.6e12 (from vibrations of 2.4, 3.2 and 4.2 THz at the site, and 2.7 and 3.3 THz across the saddle)", "r²SCAN+rVV10": "4.3e3, 2.7e5, 2.9e7, 4.0e8", "rev-vdW-DF2": "6.6e3, 3.7e5, 3.7e7, 4.8e8", "PBEsol": "3.0e2, 3.2e4, 6.5e6, 1.2e8", "HSE06": "8.2e5, 1.8e7, 5.8e8, 4.1e9", "fastest_over_slowest": "2.7e3, 5.5e2, 90, 33"}, "hopping, in any other direction": {"prefactor": "4.2e12, 4.2e12, 4.2e12, 4.2e12 (from vibrations of 2.4, 3.2 and 4.2 THz at the site, and 1.5 and 5.0 THz across the saddle)", "r²SCAN+rVV10": "5.3e1, 8.2e3, 2.6e6, 6.2e7", "rev-vdW-DF2": "1.6e3, 1.3e5, 1.8e7, 2.8e8", "PBEsol": "1.6e1, 3.1e3, 1.3e6, 3.6e7", "HSE06": "8.2e5, 1.8e7, 6.3e8, 4.5e9", "fastest_over_slowest": "5.2e4, 5.9e3, 4.9e2, 1.2e2"}}, "routes_in_r²SCAN+rVV10": {"barrier for hopping, in the easiest direction": "On the corrected potential the route has 5 moves, of 1.1, 1.9, 2.3, 2.2 and 2.6 Å, and advances by (5.7, -3.7) Å.", "barrier for hopping, in any other direction": "On the corrected potential the route has 5 moves, of 1.1, 1.9, 0.8, 1.8 and 3.3 Å, and advances by (6.3, 3.7) Å."}, "sites_and_saddles_in_r²SCAN+rVV10": {"lowest site": {"nearest_neighbours_A": "1 O at 2.25, 1 O at 2.30, 1 Zr at 2.59, 1 O at 2.67, 1 O at 2.86, 1 Zr at 2.98", "height_over_the_clean_slab's_outermost_atom_A": 0.59, "most_displaced_atom_of_the_slab": "O, by 0.31 Å", "adatom's_Bader_charge_e": 0.08, "adatom's_Hirshfeld_moment_muB": 0.0, "highest_filled_and_lowest_empty_level_at_the_sampled_k_points_from_the_vacuum_eV": {"r²SCAN+rVV10": [-5.24, -2.66], "HSE06+D3(BJ)": [-5.83, -2.26]}, "atoms_around_the_adatom_A": "Pd 0.00 0.00 0.00; O -1.77 -1.27 -0.54; O 1.66 1.22 -1.02; Zr -0.25 1.64 -1.99; O 0.25 -0.37 -2.63; O 1.08 -2.43 -1.05; Zr 2.27 -0.83 -1.73; O -2.24 1.10 -1.80; Zr -0.78 -2.28 -2.05; Zr -3.44 -0.56 -1.49; O -1.36 3.44 -1.65"}, "saddle of the hop in the easiest direction": {"energy_over_the_lowest_site_eV": 0.528, "nearest_neighbours_A": "1 O at 2.36, 1 O at 2.49, 1 Zr at 2.55", "height_over_the_clean_slab's_outermost_atom_A": 0.96, "most_displaced_atom_of_the_slab": "O, by 0.22 Å", "adatom's_Bader_charge_e": 0.12, "adatom's_Hirshfeld_moment_muB": 0.0, "highest_filled_and_lowest_empty_level_at_the_sampled_k_points_from_the_vacuum_eV": {"r²SCAN+rVV10": [-4.85, -3.08], "HSE06+D3(BJ)": [-5.59, -2.63]}, "adatom's_rough_share_of_the_motion_along_the_path": 0.73, "atoms_around_the_adatom_A": "Pd 0.00 0.00 0.00; O 1.05 1.88 -0.96; O -1.72 1.11 -1.43; Zr -1.05 -1.12 -2.03; O 0.99 -0.52 -2.33; O 0.23 -2.85 -1.84; Zr -0.44 2.90 -1.89; Zr 2.23 1.15 -2.44; O -2.25 -2.70 -1.38; Zr 2.13 -2.33 -2.41; O 0.54 2.19 -3.47"}, "saddle of the hop in another direction": {"energy_over_the_lowest_site_eV": 0.645, "nearest_neighbours_A": "1 O at 2.04, 1 Zr at 2.75", "height_over_the_clean_slab's_outermost_atom_A": 1.4, "most_displaced_atom_of_the_slab": "O, by 0.32 Å", "adatom's_Bader_charge_e": 0.03, "adatom's_Hirshfeld_moment_muB": 0.0, "highest_filled_and_lowest_empty_level_at_the_sampled_k_points_from_the_vacuum_eV": {"r²SCAN+rVV10": [-4.71, -2.85], "HSE06+D3(BJ)": [-5.28, -2.43]}, "adatom's_rough_share_of_the_motion_along_the_path": 0.93, "atoms_around_the_adatom_A": "Pd 0.00 0.00 0.00; O 0.25 -1.48 -1.39; Zr -1.40 -0.62 -2.28; O -0.14 1.02 -2.63; O -2.52 1.31 -1.83; Zr 1.84 1.58 -2.81; Zr 1.28 -2.37 -2.87; Zr -1.32 2.82 -2.58; O 2.29 -0.43 -3.36; O -2.60 -2.53 -1.93; O -0.46 -1.52 -3.86; O 0.72 3.36 -2.41"}}, "clean_surface": {"band_edges_on_a_Γ_centred_2x2_mesh_from_the_vacuum_eV": {"r²SCAN+rVV10": [-6.85, -2.73], "HSE06+D3(BJ)": [-7.54, -2.34]}, "the_same_at_the_k_points_of_the_adatom's_runs,_which_can_miss_the_edges": {"r²SCAN+rVV10": [-6.85, -2.73], "HSE06+D3(BJ)": [-7.54, -2.34]}}, "free_atom": {"moment_muB": {"r²SCAN+rVV10": 0.0, "rev-vdW-DF2": 0.0, "PBEsol": 0.0, "HSE06+D3(BJ)": 0.0}}, "run_times": ["r²SCAN+rVV10 relaxation of a clean slab (108 atoms): 218 s on 16 vCPUs (AMD EPYC).", "search for sites and paths on the learned potential PET-MAD-S v1.6.0 (109 atoms): 2,024 s on 16 vCPUs (Intel Xeon).", "r²SCAN+rVV10 single points that steer the search in the DFT code, 20 runs (109 atoms): 245 to 1,445 s each on 16 vCPUs (AMD EPYC, AMD EPYC 9755, Intel Xeon).", "search for sites and paths on the learned potential PET-MAD-S v1.6.0, corrected to the DFT points so far, 4 runs (109 atoms): 2,335 to 5,329 s each on 16 vCPUs (AMD EPYC, Intel Xeon).", "r²SCAN+rVV10 points that settle a minimum, and its search for lower states, in the DFT code (109 atoms): 536 s on 16 vCPUs (Intel Xeon).", "r²SCAN+rVV10 points that settle a saddle, and its search for lower states, in the DFT code, 4 runs (109 atoms): 896 to 3,056 s each on 16 vCPUs (Intel Xeon).", "r²SCAN+rVV10 single point of a clean slab, with the search for lower states, in the DFT code (108 atoms): 150 s on 16 vCPUs (AMD EPYC).", "r²SCAN+rVV10 states of a free atom in the DFT code (1 atoms): 141 s on 8 vCPUs (AMD EPYC).", "r²SCAN+rVV10 single point of a clean slab, for its band edges, in the DFT code (108 atoms): 8 s on one H200.", "r²SCAN+rVV10 single points for the adatom's vibrations in the DFT code, 3 runs (109 atoms): 155 to 332 s each on 16 vCPUs (AMD EPYC, Intel Xeon 6975P-C).", "rev-vdW-DF2 relaxation of a clean slab, 2 runs (108 atoms): 67 to 206 s each on 16 vCPUs (AMD EPYC).", "rev-vdW-DF2 single point of a clean slab, with the search for lower states, in the DFT code (108 atoms): 173 s on 16 vCPUs (AMD EPYC).", "rev-vdW-DF2 states of a free atom in the DFT code (1 atoms): 38 s on 8 vCPUs (AMD EPYC).", "rev-vdW-DF2 points that settle a minimum, and its search for lower states, in the DFT code (109 atoms): 625 s on 16 vCPUs (Intel Xeon).", "rev-vdW-DF2 points that settle a saddle, and its search for lower states, in the DFT code, 4 runs (109 atoms): 400 to 1,151 s each on 16 vCPUs (AMD EPYC, Intel Xeon).", "PBEsol relaxation of a clean slab, 2 runs (108 atoms): 64 to 181 s each on 16 vCPUs (AMD EPYC).", "PBEsol single point of a clean slab, with the search for lower states, in the DFT code (108 atoms): 227 s on 16 vCPUs (Intel Xeon).", "PBEsol states of a free atom in the DFT code (1 atoms): 21 s on 8 vCPUs (AMD EPYC).", "PBEsol points that settle a minimum, and its search for lower states, in the DFT code (109 atoms): 238 s on 16 vCPUs (AMD EPYC).", "PBEsol points that settle a saddle, and its search for lower states, in the DFT code, 4 runs (109 atoms): 308 to 584 s each on 16 vCPUs (AMD EPYC, Intel Xeon).", "HSE06+D3(BJ) single point of a clean slab, with the search for lower states, in the DFT code (108 atoms): 49 s on one H200.", "HSE06+D3(BJ) states of a free atom in the DFT code (1 atoms): 50 s on 8 vCPUs (Intel Xeon).", "HSE06+D3(BJ) single point of a clean slab, for its band edges, in the DFT code (108 atoms): 12 s on one H200.", "HSE06+D3(BJ) single points, with the search for lower states, in the DFT code (109 atoms): 133 s on one H100."]}